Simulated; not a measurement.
{"material": "amorphous SiO₂/largely crystalline HfO₂ with an oxide layer of 50% Al and 50% B", "family": "dipole layers between amorphous silica and largely crystalline hafnia", "design": {"dopant": "Al", "codopant": "B", "share": 50}, "added_cations_1e14_per_cm2": {"Al": 3.63, "B": 3.63}, "method": "Learned potentials made this structure. NEP89 quenched the two films, and PET-MAD relaxed them, and then, with every mass set to 25 u, melted the middle of the stack at 5000 K, held it at 3200 K for 4.5 ps, cooled it to 1400 K in 9 ps and then to 100 K, and relaxed it. r²SCAN at 500 eV (PAW, Γ point, dipole correction) then relaxed it for up to 12 steps, towards 0.12 eV/Å. Atoms tagged 0 stayed where the potentials put them, and those tagged 2 moved as one body. The undoped stacks' and crystalline oxides' values were calculated beforehand in the DFT code, with the same PAW files. A threshold shift is the vacuum step of a blank, which is the same stack with a layer of HfO₂, less this stack's.", "check_against_measurements": "This method missed its check: for six elements, differences between mean shifts were 0.32 V off, where 0.25 was allowed and predicting no change gives 0.44. That supports a large change's direction, and not its size. The other quantities are unchecked. Measured with Al alone, in other stacks: +40 mV for each 10¹⁴/cm² (Suarez-Segovia et al., IEEE Electron Device Letters), and +0.12 V for 0.56 nm of its oxide (Zheng et al., IEEE Transactions on Electron Devices, 2022). No measured shift was compared for B.", "limits": "There is no silicon channel, gate metal or fixed charge, and the layer was put at the interface by hand. The potentials have no explicit long-range electrostatics. PET-MAD's energies favour large dipoles more than r²SCAN's do, so it probably exaggerates differences between layers. The slab's free faces can set its gap. The melt's height is fixed by an assumed volume for each oxide, which the added thickness mostly repeats.", "note": "This is one small glass. Its step scatters from glass to glass by 0.6 to 1.2 V, depending on the layer, so only the mean of many is a prediction. A state's shares are as the DFT code divides it among the atoms, and another division would give other shares.", "zero_of_the_shifts": "The blank only adds HfO₂ to HfO₂, which should shift nothing, yet its vacuum step lies 0.26 ± 0.05 V from that of the stack with no layer, for an unknown cause. So the zero of these shifts is unsure by about that much, and those from the blank were mostly more negative than the measured ones.", "threshold_shift_of_all_cells_V": {"mean": 0.003, "standard_error": 0.094, "cells": 128, "mean_from_the_stack_with_no_layer": 0.268}, "r2SCAN": {"vacuum_step_hafnia_less_silica_eV": -3.581, "slab_gap_eV": 3.24, "highest_filled_state_shares": {"O": 0.96, "Si": 0.02, "Hf": 0.0, "Al": 0.01, "B": 0.0}, "lowest_empty_state_shares": {"O": 0.41, "Si": 0.0, "Hf": 0.59, "Al": 0.0, "B": 0.0}, "threshold_shift_V": 2.49, "largest_force_left_eV_per_angstrom": 0.095, "dopants": {"Al": {"effective_coordination_number": 3.97, "oxygen_bond_angstrom": 1.779, "share_of_its_oxygens_on_Si": 0.54, "share_of_its_oxygens_on_Hf": 0.23}, "B": {"effective_coordination_number": 3.18, "oxygen_bond_angstrom": 1.389, "share_of_its_oxygens_on_Si": 0.09, "share_of_its_oxygens_on_Hf": 0.64}}, "Si_O_Si_bridges": 42, "oxygens_on_one_Si": 12, "O_O_bonds": 0}, "structure_from_the_learned_potentials": {"cell_angstrom": [10.5, 10.5, 29.0], "elements": "O O O Si O O Si Si O O O O O O Si O O Si Si O O O Si O O Si Si Si Si O O O Si Si O O O O O O O O O Si O Si O O O O O O Si Si Si O Si O Si O Si O O Si O Si Si O O O O O O O Hf Hf O O O Hf O O O Hf O Hf Hf O O O O Hf O Hf O O Hf O Hf O Hf O O Hf O Hf O O O O O O Hf O O O O Hf Hf Hf O O O O O Hf O Hf O O O Hf Hf Hf O O Hf O Hf O O O O O O Al O O O B O B O O Al O B O O Al O O Al B", "tags": "01010100010011000111100111110000001010000111001100110011100000001111001121211112211112222111111121111222212212222111221122211112121121122122112111111111111111111111", "positions_angstrom": [[1.491, 1.993, 8.939], [2.199, 4.247, 10.29], [9.067, 2.102, 5.433], [1.588, 6.103, 15.674], [9.126, 8.83, 7.591], [2.127, 6.014, 12.269], [10.117, 4.784, 8.315], [3.852, 3.66, 6.602], [1.049, 8.034, 7.658], [5.178, 8.651, 10.099], [8.272, 7.332, 5.59], [5.706, 0.946, 8.16], [7.206, 1.929, 10.123], [0.357, 10.137, 9.06], [5.2, 6.271, 7.217], [8.322, 10.027, 5.395], [3.523, 3.583, 8.162], [0.58, 0.991, 9.894], [1.95, 4.469, 11.878], [0.416, 4.097, 12.241], [7.499, 7.762, 10.964], [2.605, 4.09, 5.69], [10.39, 8.672, 8.593], [1.048, 0.625, 11.386], [9.277, 6.167, 11.889], [8.47, 2.063, 11.141], [6.587, 9.074, 10.712], [9.628, 4.667, 11.454], [1.323, 4.971, 6.064], [8.034, 4.657, 5.787], [4.728, 7.453, 6.211], [4.507, 6.543, 8.664], [7.152, 0.854, 8.911], [3.943, 8.838, 6.507], [2.839, 7.606, 10.343], [4.949, 4.838, 6.512], [9.984, 4.722, 9.879], [9.481, 3.463, 7.611], [6.614, 1.457, 5.714], [8.233, 0.871, 7.692], [0.058, 4.29, 5.325], [7.392, 9.918, 9.588], [2.934, 3.474, 12.68], [4.01, 7.933, 9.307], [1.112, 4.947, 7.692], [1.286, 8.006, 6.045], [9.71, 1.807, 10.155], [3.674, 2.15, 10.494], [4.82, 10.1, 6.08], [6.773, 6.34, 7.478], [8.453, 3.58, 11.717], [9.98, 7.724, 9.83], [9.26, 3.594, 5.994], [5.319, 1.043, 6.57], [2.732, 2.974, 9.434], [2.044, 8.67, 12.573], [3.802, 2.188, 12.129], [9.29, 6.03, 7.675], [9.034, 8.709, 5.966], [0.013, 8.662, 5.317], [8.076, 6.075, 6.594], [2.578, 8.879, 5.656], [1.52, 6.485, 5.567], [8.101, 0.973, 6.069], [2.953, 9.022, 15.205], [2.827, 7.437, 11.955], [9.101, 7.632, 11.205], [6.292, 9.99, 11.973], [3.565, 8.89, 8.086], [4.25, 2.17, 6.174], [3.328, 0.841, 12.864], [8.516, 0.994, 12.417], [6.897, 5.433, 22.977], [10.046, 3.928, 18.562], [4.185, 5.67, 23.077], [4.633, 9.103, 19.354], [10.144, 7.484, 19.262], [5.574, 6.633, 15.631], [2.716, 1.256, 19.286], [4.302, 1.768, 23.116], [8.209, 0.319, 23.119], [1.006, 4.606, 15.762], [7.844, 3.974, 20.023], [9.324, 9.386, 19.386], [5.594, 0.396, 19.68], [6.966, 7.361, 22.29], [1.403, 3.626, 21.508], [5.263, 7.383, 23.51], [10.483, 3.55, 23.096], [5.229, 1.618, 17.111], [3.432, 3.909, 17.454], [4.437, 7.995, 14.56], [1.21, 2.047, 16.997], [1.359, 0.39, 18.002], [8.278, 1.282, 20.663], [0.734, 7.279, 15.058], [9.559, 9.141, 22.912], [5.067, 3.596, 19.788], [4.01, 5.252, 19.272], [7.637, 8.984, 18.502], [8.763, 2.381, 18.961], [8.025, 8.119, 23.683], [8.312, 6.243, 21.146], [9.175, 5.17, 22.67], [5.692, 2.017, 21.683], [1.401, 3.864, 17.569], [2.716, 2.177, 22.035], [4.895, 5.457, 21.262], [8.045, 6.156, 17.914], [2.331, 5.083, 22.514], [2.98, 0.059, 23.276], [8.484, 9.074, 21.201], [6.387, 3.939, 21.528], [5.408, 5.24, 17.705], [2.426, 6.862, 20.009], [2.211, 4.173, 19.674], [10.258, 6.83, 23.156], [4.174, 8.997, 22.746], [6.361, 7.03, 17.477], [4.518, 1.926, 18.9], [4.632, 3.718, 23.591], [5.493, 0.078, 23.236], [8.02, 3.357, 22.575], [9.753, 0.675, 18.427], [0.871, 9.786, 19.684], [9.092, 5.578, 19.388], [5.065, 7.143, 19.164], [9.386, 1.862, 22.453], [5.579, 9.033, 17.459], [0.207, 0.413, 23.064], [7.218, 0.267, 16.877], [4.55, 4.817, 15.926], [6.829, 0.177, 21.611], [1.546, 7.894, 18.511], [0.762, 9.243, 16.947], [2.878, 7.411, 22.972], [1.688, 0.281, 21.543], [4.275, 7.419, 12.716], [1.295, 6.888, 21.765], [5.8, 8.832, 21.343], [0.315, 1.925, 20.951], [0.053, 5.22, 21.078], [0.837, 8.857, 21.879], [3.356, 9.54, 20.978], [7.551, 8.506, 16.215], [1.202, 8.963, 15.189], [1.82, 6.29, 17.364], [3.144, 6.077, 15.131], [2.986, 9.261, 18.252], [7.308, 9.133, 15.02], [0.61, 10.241, 14.037], [5.762, 2.59, 13.883], [6.546, 1.619, 14.366], [7.375, 2.457, 17.63], [6.919, 0.28, 13.337], [5.368, 3.641, 14.675], [6.959, 9.467, 17.288], [9.599, 8.802, 12.147], [8.235, 9.839, 14.29], [1.906, 10.38, 12.688], [6.044, 9.268, 14.507], [5.337, 2.49, 12.568], [9.576, 10.17, 13.134], [6.589, 1.444, 17.109]]}, "structure_after_r2SCAN": {"cell_angstrom": [10.5, 10.5, 29.0], "elements": "O O O Si O O Si Si O O O O O O Si O O Si Si O O O Si O O Si Si Si Si O O O Si Si O O O O O O O O O Si O Si O O O O O O Si Si Si O Si O Si O Si O O Si O Si Si O O O O O O O Hf Hf O O O Hf O O O Hf O Hf Hf O O O O Hf O Hf O O Hf O Hf O Hf O O Hf O Hf O O O O O O Hf O O O O Hf Hf Hf O O O O O Hf O Hf O O O Hf Hf Hf O O Hf O Hf O O O O O O Al O O O B O B O O Al O B O O Al O O Al B", "tags": "01010100010011000111100111110000001010000111001100110011100000001111001121211112211112222111111121111222212212222111221122211112121121122122112111111111111111111111", "positions_angstrom": [[1.491, 1.993, 8.939], [2.182, 4.282, 10.297], [9.067, 2.102, 5.433], [1.888, 6.439, 15.751], [9.126, 8.83, 7.591], [2.229, 6.073, 12.306], [10.117, 4.784, 8.315], [3.852, 3.66, 6.602], [1.049, 8.034, 7.658], [5.23, 8.657, 10.086], [8.272, 7.332, 5.59], [5.706, 0.946, 8.16], [7.211, 1.984, 10.079], [0.359, 10.137, 9.082], [5.2, 6.271, 7.217], [8.322, 10.027, 5.395], [3.523, 3.583, 8.162], [0.571, 1.005, 9.882], [1.955, 4.543, 11.882], [0.418, 4.216, 12.265], [7.534, 7.881, 11.112], [2.605, 4.09, 5.69], [10.39, 8.672, 8.593], [0.99, 0.638, 11.419], [9.279, 6.236, 11.921], [8.487, 2.152, 11.062], [6.59, 9.141, 10.758], [9.631, 4.749, 11.451], [1.323, 4.971, 6.064], [8.034, 4.657, 5.787], [4.728, 7.453, 6.211], [4.507, 6.543, 8.664], [7.152, 0.854, 8.911], [3.943, 8.838, 6.507], [2.882, 7.66, 10.364], [4.949, 4.838, 6.512], [9.994, 4.774, 9.884], [9.481, 3.463, 7.611], [6.614, 1.457, 5.714], [8.233, 0.871, 7.692], [0.058, 4.29, 5.325], [7.428, 9.955, 9.638], [2.88, 3.509, 12.701], [4.044, 7.947, 9.298], [1.112, 4.947, 7.692], [1.286, 8.006, 6.045], [9.734, 1.877, 10.102], [3.677, 2.218, 10.497], [4.82, 10.1, 6.08], [6.773, 6.34, 7.478], [8.461, 3.648, 11.68], [9.967, 7.757, 9.853], [9.26, 3.594, 5.994], [5.319, 1.043, 6.57], [2.715, 3.009, 9.428], [2.266, 8.752, 12.643], [3.833, 2.308, 12.12], [9.29, 6.03, 7.675], [9.034, 8.709, 5.966], [0.013, 8.662, 5.317], [8.076, 6.075, 6.594], [2.578, 8.879, 5.656], [1.52, 6.485, 5.567], [8.101, 0.973, 6.069], [3.176, 9.235, 15.241], [2.956, 7.48, 11.967], [9.143, 7.716, 11.256], [6.257, 10.1, 11.99], [3.565, 8.89, 8.086], [4.25, 2.17, 6.174], [3.43, 0.926, 12.832], [8.576, 1.065, 12.312], [7.242, 5.923, 23.01], [10.373, 4.386, 18.589], [4.53, 6.16, 23.11], [4.981, 9.603, 19.384], [10.526, 7.924, 19.281], [5.806, 6.969, 15.594], [3.094, 1.744, 19.269], [4.647, 2.257, 23.15], [8.554, 0.808, 23.152], [1.287, 4.962, 15.895], [8.196, 4.443, 20.068], [9.726, 9.841, 19.425], [5.925, 0.906, 19.702], [7.312, 7.85, 22.324], [1.748, 4.116, 21.541], [5.609, 7.873, 23.543], [10.828, 4.04, 23.13], [5.556, 1.973, 17.058], [3.806, 4.177, 17.498], [4.611, 8.229, 14.441], [1.546, 2.446, 17.008], [1.733, 0.81, 18.018], [8.632, 1.779, 20.72], [0.946, 7.583, 15.221], [9.905, 9.63, 22.945], [5.426, 4.08, 19.822], [4.356, 5.732, 19.316], [8.104, 9.574, 18.467], [9.101, 2.823, 18.994], [8.371, 8.608, 23.717], [8.658, 6.733, 21.179], [9.521, 5.66, 22.704], [6.038, 2.506, 21.717], [1.759, 4.222, 17.658], [3.061, 2.666, 22.068], [5.241, 5.947, 21.295], [8.265, 6.652, 18.045], [2.676, 5.572, 22.547], [3.325, 0.549, 23.309], [8.83, 9.563, 21.235], [6.732, 4.428, 21.562], [5.65, 5.681, 17.701], [2.768, 7.354, 20.061], [2.556, 4.663, 19.715], [10.604, 7.32, 23.19], [4.52, 9.486, 22.78], [6.599, 7.461, 17.434], [4.866, 2.461, 18.821], [4.978, 4.207, 23.624], [5.838, 0.567, 23.27], [8.366, 3.847, 22.608], [10.134, 1.162, 18.488], [1.258, 10.277, 19.731], [9.422, 6.042, 19.415], [5.372, 7.615, 19.18], [9.732, 2.352, 22.487], [5.979, 9.49, 17.553], [0.553, 0.902, 23.097], [7.572, 0.682, 16.752], [4.842, 5.134, 15.902], [7.174, 0.667, 21.644], [1.915, 8.306, 18.498], [1.061, 9.641, 17.012], [3.224, 7.9, 23.006], [2.034, 0.77, 21.576], [4.442, 7.455, 12.663], [1.64, 7.377, 21.798], [6.145, 9.321, 21.377], [0.663, 2.419, 20.985], [0.39, 5.7, 21.114], [1.182, 9.346, 21.913], [3.705, 10.042, 21.02], [7.827, 8.847, 16.23], [1.42, 9.267, 15.241], [2.275, 6.664, 17.421], [3.397, 6.351, 15.106], [3.336, 9.707, 18.27], [7.516, 9.396, 15.009], [0.766, 10.402, 14.007], [5.868, 2.822, 13.816], [6.662, 1.83, 14.232], [7.641, 2.812, 17.734], [7.035, 0.429, 13.272], [5.572, 3.902, 14.644], [7.355, 9.908, 17.272], [9.733, 8.855, 12.19], [8.409, 10.058, 14.222], [2.023, 10.459, 12.641], [6.235, 9.493, 14.534], [5.332, 2.75, 12.545], [9.753, 10.329, 13.022], [6.912, 1.81, 17.09]]}, "run_times": ["melt and quench of 2 cells with the learned potential PET-MAD, 64 runs (164 atoms): 2,103 to 6,297 s each on 4 vCPUs (AMD EPYC, Intel Xeon).", "r²SCAN relaxation, 128 runs (164 atoms): 118 to 925 s each on 16 vCPUs (AMD EPYC, Intel Xeon).", "HSE06 single point, 4 runs (164 atoms): 369 to 558 s each on 16 vCPUs (AMD EPYC)."]}